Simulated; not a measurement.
{"property": "core-level binding energies and their shifts (XPS)", "surface": "α-cristobalite SiO₂(101) with 4.9 single silanols per nm²", "species": "What this step leaves on the surface.", "step": "Neutral ligand's displacement, on α-cristobalite SiO₂(101) with 4.9 single silanols per nm²: a surface O displaces CO from Mo(CO)₆", "equation": "Mo(CO)₆ → Mo(CO)₅* + CO", "notation": "A star marks what is bound to the surface. CO is carbonyl.", "molecules": ["Mo(CO)₆, hexacarbonylmolybdenum", "CO, carbon monoxide"], "structure_from": "r²SCAN+rVV10 in our DFT code relaxed it, after a search with a learned potential. In that functional the step's energy is +0.44 eV, where a negative one is downhill. That doesn't show that the step occurs, and the product may have lower forms.", "series": ["Core levels after a step on several surfaces: a surface X displaces CO from Mo(CO)₆, changing the surface", "Core levels after a step on α-cristobalite SiO₂(101) with 4.9 single silanols per nm²: a surface O displaces CO from M(CO)₆, changing the central atom M"], "slab": "The slab was cut from the bulk crystal, with two sheets of tetrahedra. Its lowest layers are held at the bulk's places, and their cut bonds are capped with H. Its top was annealed with the learned potential PET-MAD-S 1.6, and r²SCAN+rVV10 then chose among several forms. Here its cell has 69 O, 32 Si, 16 H, Mo and 5 C in all, on 1.63 nm², which makes 0.61 of the added species per nm².", "definition": "A binding energy is the energy that takes one electron out of that atom's core shell, with the other electrons relaxed and the nuclei held, as in the main line of an X-ray photoelectron spectrum (XPS). It counts from the clean face's vacuum level, with the substrate's own lines held where they are on the clean face, as spectra are aligned in practice. A measured spectrum counts from the sample's Fermi level, and so lies several eV lower, so it's the distances between the lines here, the substrate's included, that compare with one. A shift is this line less the other, so that a positive one is a higher binding energy. Its initial-state part is the change in the depth of the shell's Kohn–Sham level without a hole, and its final-state part is the rest, which is negative where the hole is better screened. Satellites, multiplets and vibrations are left out.", "method": "Plane-wave PAW DFT in VASP 6.6.1, in r²SCAN, HSE06 and PBEsol, all on that one structure, with a cutoff of 450 eV, real-space projectors, Gaussian smearing of 0.05 eV, the Γ point, and the Coulomb kernel cut off across the vacuum. The PAW files are O, Si_GW, H, Mo_sv and C. Each energy is the difference of two self-consistent total energies, with and without the hole (ΔSCF). The hole is spherical and has no spin, and the rest of the core is frozen. The runs have no spin. The electron leaves the slab. Our own classical correction turns the thin slab, with a hole in every cell, into a thick solid with one hole. It treats the hole as a charge in a layered dielectric (after Komsa and Pasquarello, Phys. Rev. Lett. 110, 095505, 2013), whose permittivity is the slab's own answer to a field in r²SCAN. With a hole the bands' fillings are held, with few or no empty bands, so VASP's warnings of too few bands and of their order are expected. The energy is minimised until a step gains under 3 meV, or for at most 16 steps (twice, if those still gain over 30), in PBEsol from the ground state's orbitals, and then in each other functional from the last one's. That aims at the state which grows out of the ground state, though where the hole pulls an empty level down, electrons can drift into it. Charges are Bader's, from critic2, and count the hole's own. They're only a rough guide to a shift, since a hole makes its atom's basin swell, and the border between two atoms of one element moves easily. So a species' gain of Bader electrons overstates what the hole draws from the slab, most of all where its atom is bonded to the surface. A bond here is a distance within about 0.4 Å of the sum of two covalent radii.", "scale": "", "known_errors": "Our lab check was on OH, water and small molecules on oxides, half of them on TiO₂. r²SCAN missed 14 measured shifts between two lines of one element in one sample by 0.30 eV on average, or 11% of their mean size (HSE06 by 0.31 eV and PBEsol by 0.29 eV), and by 1.1 at most, and had the right sign in 14 of the 14 of 0.2 eV or more. It missed 4 distances between lines of unlike elements by 0.34 eV on average, or 0.16% (HSE06 by 0.26 eV and PBEsol by 0.53 eV), and by 0.5 at most. That met our own marks. It had no case like this one, with such a species on this sort of substrate, so these values' errors may be larger. A transition metal's own line in a compound is less sure: r²SCAN missed 6 measured shifts of Ti, Cr, Fe and Co between gases by 0.45 eV on average, or 18% (HSE06 by 0.30 eV). The scale of Mo is set in a metallic crystal, and carries over to other materials less well. On such scales r²SCAN's binding energies of gases were off from measurements by -0.1 to +0.1 eV for Sn, -1.2 to -0.3 eV for Ti, -1.1 to -0.3 eV for Cr, +0.3 to +0.4 eV for Fe and +0.2 to +0.9 eV for Co (at most 0.3%), and no other element was tested. A distance between such a line and another element's has that error too, and shifts between like compounds should be surer. On the molecules by which we chose the PAW files, r²SCAN's shifts differed on average from those of all-electron PySCF, whose whole core relaxes, by 0.17 eV for Mo (3%; 4 molecules; 0.04 eV in the final-state part alone), 0.03 eV for O (2%; 8 molecules; 0.05 eV in the final-state part alone), 0.05 eV for C (1%; 10 molecules; 0.03 eV in the final-state part alone) and 0.18 eV for Si (7%; 6 molecules; 0.11 eV in the final-state part alone). In tests on a few insulators and semiconductors, a line moved by 0.03 eV on average and 0.16 at most with the holes twice as far apart, at the same coverage (21 holes, in PBEsol); by 0.03 eV on average and 0.10 at most with a thicker slab (9 holes, in PBEsol); by 0.01 eV on average and 0.08 at most with a finer k-mesh (15 holes, in PBEsol); by 0.03 eV on average and 0.13 at most with a cutoff of 600 eV and exact projectors (9 holes, in r²SCAN). Between our thin slabs of one compound, the distance of the substrate's own lines from each other varies by up to about 0.4 eV (0.7 in SrTiO₃). No shift of a surface species from a free molecule was checked against measurements, and such a one also has the error of the face's vacuum level. The lines are for this coverage, and include the field of the species in the other cells. In three PBEsol tests outside metals, a quarter of the coverage moved a line by 0.14 to 0.37 eV, or 14 to 27% of the species' change to the vacuum level. A line also depends on its structure: bonds 0.02 Å shorter moved one molecule's Hf 4f by 0.22 eV.", "substrate": {"about": "Its own lines are of a hole on one atom near the clean slab's middle, which is only 4 Å under its outermost atoms, moved by their initial-state shifts to the mean of that element's atoms there.", "binding_energy_eV": {"Si 2p3/2": {"r²SCAN": 108.64, "HSE06": 108.69, "PBEsol": 108.4}, "O 1s": {"r²SCAN": 537.97, "HSE06": 537.95, "PBEsol": 537.94}}, "electronic_permittivity_in_the_slab's_middle_in_r²SCAN": 2.2, "change_of_the_vacuum_level_from_the_clean_face's_in_r²SCAN_eV": 0.35}, "lines": [{"line": "Mo 3d5/2", "atom": "Mo1", "which_is": "Mo in C5MoO5, bonded to 5 C, and to O of the surface", "atoms_like_it_with_itself": 1, "bond_lengths_ang": {"C": [1.96, 2.01, 2.04, 2.05, 2.07], "surface O": [2.33]}, "height_over_the_clean_face's_outermost_heavy_atom_ang": 1.8, "binding_energy_eV": {"r²SCAN": 233.86, "HSE06": 233.88, "PBEsol": 233.79}, "shifts": [{"from": "free Mo(CO)6's Mo bonded to 6 C", "eV": {"r²SCAN": -0.99, "HSE06": -0.97, "PBEsol": -1.0}, "initial-state_part_in_r²SCAN_eV": -0.45, "final-state_part_in_r²SCAN_eV": -0.54}], "in_r²SCAN": {"bader_charge_without_and_with_the_hole_e": [1.41, 1.16], "species'_gain_of_bader_electrons_with_the_hole": 0.09, "correction_for_the_hole's_images_already_included_eV": 2.29}}, {"line": "O 1s", "atom": "O2", "which_is": "O in C5MoO5, bonded to C", "atoms_like_it_with_itself": 1, "bond_lengths_ang": {"C": [1.15]}, "height_over_the_clean_face's_outermost_heavy_atom_ang": 4.6, "binding_energy_eV": {"r²SCAN": 538.02, "HSE06": 537.97, "PBEsol": 538.04}, "shifts": [{"from": "the substrate's own line", "eV": {"r²SCAN": 0.05, "HSE06": 0.02, "PBEsol": 0.1}, "initial-state_part_in_r²SCAN_eV": 0.75, "final-state_part_in_r²SCAN_eV": -0.7}, {"from": "free Mo(CO)6's O bonded to C", "eV": {"r²SCAN": -1.77, "HSE06": -1.82, "PBEsol": -1.75}, "initial-state_part_in_r²SCAN_eV": -1.22, "final-state_part_in_r²SCAN_eV": -0.55}], "in_r²SCAN": {"bader_charge_without_and_with_the_hole_e": [-1.16, -0.68], "species'_gain_of_bader_electrons_with_the_hole": 0.08, "correction_for_the_hole's_images_already_included_eV": 2.34}}, {"line": "O 1s", "atom": "O3", "which_is": "O in C5MoO5, bonded to C", "atoms_like_it_with_itself": 4, "bond_lengths_ang": {"C": [1.15]}, "hydrogen_bonds": ["accepted from O, 1.93 Å from the H"], "height_over_the_clean_face's_outermost_heavy_atom_ang": 1.5, "binding_energy_eV": {"r²SCAN": 538.74, "HSE06": 538.73, "PBEsol": 538.74}, "shifts": [{"from": "the substrate's own line", "eV": {"r²SCAN": 0.77, "HSE06": 0.78, "PBEsol": 0.8}, "initial-state_part_in_r²SCAN_eV": 1.59, "final-state_part_in_r²SCAN_eV": -0.82}, {"from": "free Mo(CO)6's O bonded to C", "eV": {"r²SCAN": -1.04, "HSE06": -1.06, "PBEsol": -1.05}, "initial-state_part_in_r²SCAN_eV": -0.38, "final-state_part_in_r²SCAN_eV": -0.66}], "in_r²SCAN": {"bader_charge_without_and_with_the_hole_e": [-1.18, -0.71], "species'_gain_of_bader_electrons_with_the_hole": 0.07, "range_of_the_like_atoms'_initial-state_shifts_from_this_one_eV": [-0.03, 0.08], "correction_for_the_hole's_images_already_included_eV": 2.26}}, {"line": "C 1s", "atom": "C4", "which_is": "C in C5MoO5, bonded to O and Mo", "atoms_like_it_with_itself": 1, "bond_lengths_ang": {"O": [1.15], "Mo": [1.96]}, "height_over_the_clean_face's_outermost_heavy_atom_ang": 3.6, "binding_energy_eV": {"r²SCAN": 291.8, "HSE06": 292.11, "PBEsol": 291.8}, "shifts": [{"from": "free Mo(CO)6's C bonded to O and Mo", "eV": {"r²SCAN": -1.6, "HSE06": -1.66, "PBEsol": -1.6}, "initial-state_part_in_r²SCAN_eV": -0.96, "final-state_part_in_r²SCAN_eV": -0.64}], "in_r²SCAN": {"bader_charge_without_and_with_the_hole_e": [0.84, 0.26], "species'_gain_of_bader_electrons_with_the_hole": 0.08, "correction_for_the_hole's_images_already_included_eV": 2.3}}, {"line": "C 1s", "atom": "C5", "which_is": "C in C5MoO5, bonded to O and Mo", "atoms_like_it_with_itself": 4, "bond_lengths_ang": {"O": [1.15], "Mo": [2.04]}, "height_over_the_clean_face's_outermost_heavy_atom_ang": 1.1, "binding_energy_eV": {"r²SCAN": 292.28, "HSE06": 292.66, "PBEsol": 292.27}, "shifts": [{"from": "free Mo(CO)6's C bonded to O and Mo", "eV": {"r²SCAN": -1.11, "HSE06": -1.11, "PBEsol": -1.13}, "initial-state_part_in_r²SCAN_eV": -0.41, "final-state_part_in_r²SCAN_eV": -0.7}], "in_r²SCAN": {"bader_charge_without_and_with_the_hole_e": [0.87, 0.33], "species'_gain_of_bader_electrons_with_the_hole": 0.08, "correction_for_the_hole's_images_already_included_eV": 2.27}}, {"line": "O 1s", "atom": "O6", "which_is": "surface O bonded to H and Si, and to Mo of the species", "atoms_like_it_with_itself": 1, "bond_lengths_ang": {"H": [0.98], "Si": [1.65], "species Mo": [2.33]}, "hydrogen_bonds": ["donated to O, 2.07 Å from the H"], "height_over_the_clean_face's_outermost_heavy_atom_ang": -0.3, "binding_energy_eV": {"r²SCAN": 538.86, "HSE06": 538.84, "PBEsol": 538.79}, "shifts": [{"from": "the substrate's own line", "eV": {"r²SCAN": 0.89, "HSE06": 0.88, "PBEsol": 0.85}, "initial-state_part_in_r²SCAN_eV": 0.88, "final-state_part_in_r²SCAN_eV": 0.01}], "in_r²SCAN": {"bader_charge_without_and_with_the_hole_e": [-1.5, -0.92], "correction_for_the_hole's_images_already_included_eV": 2.09}}], "agreement_of_the_functionals": {"shifts_whose_sign_they_agree_on": 7, "shifts_whose_sign_they_disagree_on": 0, "other_shifts_within_0.1_eV_of_zero_in_one_or_more": 1, "their_mean_span": "0.04 eV, or 4% of the shifts' mean size"}, "clean_face's_top_atoms'_binding_energies_in_r²SCAN_eV": ["O bonded to H and Si, 0.3 Å deep: 538.52", "O bonded to 2 Si, 1.3 Å deep: 538.13", "O bonded to 2 Si, 1.9 Å deep: 538.04", "O bonded to 2 Si, 2.9 Å deep: 537.98"], "structure": {"about": "In Å, with z along the outward normal. The atoms with lines are numbered, and the rest of the species and the slab's nearest atoms follow.", "cell_ang": [[12.857, 0.0, 0.0], [-2.052, 12.692, 0.0], [0.0, 0.0, 23.0]], "atoms": ["Mo1 0.00 0.00 0.00", "O2 -1.04 -0.59 2.87", "O3 -2.55 1.86 -0.22", "C4 -0.66 -0.37 1.81", "C5 -1.17 -1.54 -0.63", "O6 0.95 0.50 -2.06", "C 1.01 1.63 0.71", "O 1.52 2.58 1.11", "C 1.58 -1.27 0.39", "O 2.42 -1.99 0.69", "C -1.60 1.20 -0.22", "O -1.92 -2.39 -0.87", "H 1.90 0.70 -1.90", "Si 0.63 -0.09 -3.57", "H -2.97 3.36 -1.36", "H -4.31 -2.66 -1.21", "O 1.44 -1.46 -3.73", "O 1.14 1.01 -4.63", "O -0.94 -0.40 -3.73", "H 1.19 4.22 -1.00", "O -3.07 3.91 -2.15", "O 3.96 0.84 -1.78", "O -2.29 -3.92 -3.52", "O -5.03 -2.22 -1.68", "O 3.10 2.45 -3.54", "O -3.46 -0.57 -3.07", "O 0.52 4.08 -1.67", "O -1.31 -5.55 -1.76", "Si 1.91 2.44 -4.64", "O -2.29 1.77 -3.60", "O 0.29 -3.79 -3.07", "Si -0.98 -4.79 -3.16", "H 4.36 0.00 -1.56", "O 4.52 -2.55 -2.10"]}, "run_times": ["the ground state of a slab in VASP, in PBEsol and then r²SCAN and then HSE06, with its answer to a field (123 atoms): 1,810 s on 16 vCPUs (AMD EPYC).", "a core hole of a slab in VASP, in PBEsol and then r²SCAN and then HSE06, 6 runs (123 atoms): 780 to 1,392 s each on 16 vCPUs (AMD EPYC, Intel Xeon)."]}